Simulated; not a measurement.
{"formula": "Rh3BiH", "space_group": "Pm-3m", "property": "relaxed structure and formation energy", "method": {"name": "r²SCAN", "program": "dft", "known_error": "On compounds other than oxides and halides in our tests, it missed measured formation enthalpies by 0.06 eV per atom and volumes by 1.6% on average. Its competing phases and elements may have used any of our builds. Put on one zero, their energies agreed within 0.13 meV per atom in nine of ten, but about one magnetic run in fifty ended in another state."}, "notes": ["A learned potential took the relaxation's first steps, and DFT finished it. No distortion of lower symmetry was looked for, except any that an order of spins or orbitals brings, so the crystal may be unstable against one.", "The values with spin–orbit coupling rest on a further run, with no atom moved. All the others leave it out. In our tests on four compounds of Pb, formation energies lay 0.12 eV per atom below measured enthalpies on average without the coupling, and 0.03 below with it.", "The hull is built from a list of measured and predicted phases of these elements, in the same method. Most of those were relaxed by a learned potential and then loosely by DFT, which in a few left the potential's cell as it was.", "In our tests the cohesive energies of 22 transition metals missed by 0.4 eV per atom on average, and a compound carries its elements' errors in proportion.", "Without spin–orbit coupling, which lowers free atoms of Tl, Pb, Bi and Po, the cohesive energy is too high.", "The states at the Fermi level are averaged over about 0.1 eV.", "The formation energy leaves out zero-point energy, which matters with so much hydrogen.", "The formation energy is relative to fcc Rh, rhombohedral Bi and H₂ molecules.", "Our list of phases has no other structure of this formula, so none was compared."], "values": {"formation_energy_eV_per_atom": -0.085, "energy_above_hull_meV_per_atom": 0, "cohesive_energy_eV_per_atom": 4.27, "band_gap_eV": 0.0, "states_at_fermi_level_per_eV_per_atom": 0.61, "unenhanced_sommerfeld_coefficient_mJ_per_K2_per_mol_of_atoms": 1.43, "density_g_per_cm3": 13.05, "volume_Å3_per_atom": 13.2, "magnetic_order": "none", "formation_energy_with_spin_orbit_eV_per_atom": -0.033, "band_gap_with_spin_orbit_eV": 0.0, "states_at_fermi_level_with_spin_orbit_per_eV_per_atom": 0.61, "dimensions_of_bonding": 3, "is_polar": false, "nearest_neighbours_Å": {"Rh–H": 2.02, "Rh–Bi": 2.86}, "neighbours": {"Rh": "2 H at 2.02 Å (180° apart), 8 Rh at 2.86 Å and 4 Bi at 2.86 Å", "Bi": "12 Rh at 2.86 Å [cuboctahedron]", "H": "6 Rh at 2.02 Å [HRh₆ octahedron]"}, "lowest_mixture_of_other_formulas": [{"formula": "RhBi", "space_group": "P6_3/mmc", "share_of_atoms": 0.4, "formation_energy_eV_per_atom": -0.192, "structure_is_from": "the Materials Project"}, {"formula": "Rh", "share_of_atoms": 0.325}, {"formula": "Rh3H8", "space_group": "I4/mmm", "share_of_atoms": 0.275, "formation_energy_eV_per_atom": -0.03, "structure_is_from": "our own calculations"}], "energy_above_that_mixture_meV_per_atom": 0}, "structure": {"cell": {"a": 4.041}, "sites": [["Rh", "3c", 0, 0.5, 0.5], ["Bi", "1a", 0, 0, 0], ["H", "1b", 0.5, 0.5, 0.5]], "relaxed_in": "r²SCAN", "before_relaxation": {"source": "a calculated one from the Open Quantum Materials Database", "space_group": "Pm-3m", "cell": {"a": 4.081}, "sites": [["Rh", "3c", 0, 0.5, 0.5], ["Bi", "1a", 0, 0, 0], ["H", "1b", 0.5, 0.5, 0.5]]}}, "notes_on_the_results": {"notes": ["The relaxed crystal is itself among the listed phases, one from OQMD.", "No lower state came from starting with parallel or opposed spins."]}, "run_times": {"relaxation_and_ground_state": ["The learned potential PET-MAD, first guess at the structure, which DFT may not use (5 atoms): 9 s on 4 vCPUs (AMD EPYC).", "r²SCAN single point, 11 runs: from 2 s (5 atoms, 500 k-points, light settings) to 12 s (10 atoms, 216 k-points, spin-polarised, light settings) on 4 vCPUs, summing to 64 s.", "r²SCAN relaxation (5 atoms, 9×9×9 k-mesh, 5 steps): 10 s on 4 vCPUs (Intel Xeon Platinum 8488C).", "r²SCAN single point with band energies (5 atoms, 686 k-points, bands at 140 k-points): 7 s on 4 vCPUs (Intel Xeon 6975P-C).", "r²SCAN single point with density of states (5 atoms, 7×7×7 k-mesh, 14×14×14 k-mesh for the density of states): 6 s on 4 vCPUs (Intel Xeon 6975P-C).", "r²SCAN+SOC single point with density of states (5 atoms, 7×7×7 k-mesh, 14×14×14 k-mesh for the density of states): 16 s on 4 vCPUs (Intel Xeon 6975P-C).", "Together these used 7.5 vCPU-minutes."]}}